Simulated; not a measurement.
{"formula": "Ca2Ta2O7", "space_group": "C2/m", "property": "point defect", "of": {"defect": "Ca vacancy"}, "method": {"name": "r²SCAN supercell at one k-point, searched from several starting structures in PBEsol, corrected for its size, and set against HSE06's band edges", "program": "VASP 6.6.1, with our DFT code for the band edges and the permittivity, and pydefect 0.10.1 for the correction", "known_error": "This sort of defect wasn't checked systematically, but donors' levels deeper than 0.1 eV were 0.4 eV from measured ones on average, and anion vacancies' 0.6 eV, and localised holes were up to 0.8 eV too deep; formation energies were 0.5 eV off for Schottky and Frenkel pairs, nearly all in halides, and a like calculation of neutral oxygen vacancies was 0.8 eV off."}, "notes": ["Charges from +4 to −2 were calculated, in a supercell of 66 atoms whose images lie 9.7 Å apart. There, at one mean-value k-point, away from Γ, VASP relaxed 51 defect structures with PBEsol, and then, with r²SCAN, the best at each charge that the defect held. A relaxation stops, often at its first step in the second functional, once it is predicted to gain under 4 meV more in the first or 8 meV in the second, and that gain is counted. One that runs out of steps may have up to 50 meV left. The size correction (after Kumagai and Oba) uses a static permittivity of 6.7 to 14.2 by axis.", "At a charge of 0 or above, the vacancy's holes can bond the anions around it in many ways. So further starting structures brought those anions together, or moved one towards the empty site. The most promising new structures, if any, were also relaxed in r²SCAN, and count where it finds them clearly lower. A still lower one isn't ruled out.", "The remaining notes are on the crystal's structure and ground state.", "In a wide-gap oxide of Ti, V, Nb, Ta, Mo or W, the gap in r²SCAN is typically 0 to 15% below the measured edge of absorption, by our tests."], "caution": "Some of these results are doubtful; see the notes after them.", "values": {"host_band_gap_eV": 6.25, "stable_charges": null, "transition_levels": [{"charges": "+3/+2", "above_valence_band_eV": null, "below_conduction_band_eV": null}, {"charges": "+2/+1", "above_valence_band_eV": null, "below_conduction_band_eV": null}, {"charges": "+1/0", "above_valence_band_eV": null, "below_conduction_band_eV": null}, {"charges": "0/-1", "above_valence_band_eV": null, "below_conduction_band_eV": null}, {"charges": "-1/-2", "above_valence_band_eV": 1.97, "below_conduction_band_eV": 4.28, "kind": "hole localised at the defect"}], "formation_energy_with_fermi_level_at_valence_band_top_eV": {"+4": 2.8, "+3": 2.71, "+2": null, "+1": 4.03, "0": null, "-1": 6.59, "-2": 8.56}, "formation_energy_with_fermi_level_in_mid_gap_eV": 2.31, "growth_for_these_energies": {"favours_the_defect": "most", "chemical_potentials_from_elements_at_0_K_eV": {"Ca": -5.79}, "in_equilibrium_with": ["the phases into which the crystal would decompose, in its place", "O₂ gas at 1000 K and 1 bar", "solid Ca₅Ta₄O₁₅ (structure by analogy)", "solid CaTa₂O₆ from the Materials Project"]}, "opposite_growth": {"chemical_potentials_from_elements_at_0_K_eV": {"Ca": -2.35}, "in_equilibrium_with": ["the phases into which the crystal would decompose, in its place", "elemental Ta", "solid Ca₅Ta₄O₁₅ (structure by analogy)", "solid CaTa₂O₆ from the Materials Project"], "adds_to_formation_energy_eV": 3.44}, "unpaired_electrons": {"+3": 1, "+1": 1, "0": 0, "-1": 1, "-2": 0}, "capture_of_a_carrier": {"charge_before": -1, "captures": "electron", "zero_phonon_line_eV": 4.28, "relaxation_energy_eV": 1.51, "mean_phonon_energy_meV": 60, "huang_rhys_factor": 25.1, "classical_barrier_to_nonradiative_capture_eV": 1.27, "emission_peak_if_radiative_eV": 2.77, "emission_width_at_300_K_eV": 0.78}}, "structure": {"cell": {"a": 6.709, "b": 9.698, "c": 5.514, "beta": 100.68}, "sites": [["Ca", "4g", 0, 0.3122, 0], ["Ta", "4i", 0.255, 0, 0.3906], ["O", "2c", 0, 0, 0.5], ["O", "4i", 0.4345, 0, 0.707], ["O", "8j", 0.2265, 0.1588, 0.2055]], "relaxed_in": "r²SCAN", "starting_structure": "a calculated one from the Alexandria database"}, "ground_state": {"method": "r²SCAN", "program": "our DFT code", "energy_above_hull_meV_per_atom": 58, "magnetic_order": "none"}, "notes_on_the_results": {"notes": ["Aligned by the mean electrostatic potential, HSE06's valence-band top lies 0.72 eV below r²SCAN's, and its conduction-band bottom 0.41 eV above r²SCAN's, whose gap is 5.12 eV with the supercell's settings. These values leave out spin–orbit coupling, which narrows the ground state's gap by 0.05 eV. Unless it is said below, a deep level stays put while those edges move, so its depth changes by that edge's shift.", "The level (+2/+1) isn't given: a further electron may well be held like the one before it, but this method can't show how deeply. Whatever that state's energy, the charges +3 and +1 cross 0.66 eV above the valence-band top and 5.59 eV below the conduction-band bottom. The charge of +1 may not be stable at all, since the state at a charge of +2 may lie lower. The charges' crossing (+1/−2) lies 1.51 eV above the valence-band top. At the level (−1/−2) the hole is localised on a single O (one with 1 Ca and 1 Ta neighbours). Its energy is taken from the orbital that it empties, in the distorted cell with that orbital filled, since r²SCAN would spread it out, and moves with the valence-band top from r²SCAN to HSE06.", "At a charge of −2, its 6 nearest O (at first 2.27 to 2.42 Å away) move about 0.2 Å outwards. At a charge of +1, with one unpaired electron and 92% of the atoms' spin on two O, one O atom nearby moves 1.4 Å, and then has 1 O at 1.36 Å, while one other O atom moves 1.4 Å. At a charge of +3, with one unpaired electron and 57% of the atoms' spin on two O, one O atom nearby moves 2.8 Å, into the empty site, and then has 2 O at 1.39 to 1.42 Å. At a charge of −1 the defect has the localised hole. 76% of its orbital is on one O, with 10% on another O nearby. The first O's bond to Ta, of 1.80 Å, lengthens by 0.15 Å, and its bond to Ca, of 2.21 Å, lengthens by 0.11 Å. Farther out, one O at 3.09 Å moves most, by 0.45 Å.", "At a charge of +4 it or the atoms near it can rearrange, but the best such structure that was found misses being stable by 0.09 eV where it comes nearest: one O atom nearby moves 3.2 Å, into the empty site, and then has 2 O at 1.37 to 1.53 Å, while one other O atom moves 1.7 Å, and 4 atoms have between them formed 3 O–O bonds of 1.37 to 1.53 Å.", "These energies put the crystal 49 meV per atom above its competing phases of other formulas, so it is taken as level with them, which narrows the chemical potentials' range or fixes them.", "At a charge of −1 the defect can capture an electron from the conduction-band bottom, which frees 4.28 eV. The atoms then move, by 4.6 amu^½ Å in mass-weighted distance, and give 1.51 eV to phonons, so the emission peaks at 2.77 eV. Of that relaxation, 0.38 eV is the correction for the cell's size, mostly for the ions' polarisation beyond it. The motion and its forces are only those within the cell. By the forces that set off that motion, the phonons' mean energy is 60 meV, and so the Huang–Rhys factor is 25. That makes the band 0.71 eV wide at half its height in the cold, and 0.78 eV at 300 K. The two states' parabolas cross 1.3 eV up, which is the classical barrier to capture without light. Any error in HSE06's gap passes into these energies. Stiff modes rule the phonons' mean energy, so the Huang–Rhys factor is a lower bound. The electron is taken from its band's edge, though by this method it first traps itself in this crystal, by 0.74 eV, which would lower the zero-phonon line by as much. In our tests in GaN, this method's emission peaks were 0.15 to 0.9 eV too low.", "These further numbers aren't settled. A state at a charge of +2 isn't counted, since this method can't put a further, loosely held hole on the same footing as the trapped first one. If it is counted, then by r²SCAN's own states, at +4, +3, +2, +1, 0, −1 and −2, without the trapped one, the metastable (+3/+2) lies 0.70 eV above the valence-band top.", "The closed shell at a charge of 0 came out unstable beside a stable open one, from whose structure it wasn't started. So a lower form or spin of it may have been missed, and its energy and levels aren't settled. There is only a bound on the energy at a charge of +2, so the levels on either side aren't settled. By this method a hole also traps itself in the perfect crystal, by 0.75 eV, so no more than the rest of its depth binds it to the defect.", "These numbers aren't settled, and are only for information. The charges that came out stable are +3, +1, −1 and −2. With the Fermi level at the valence-band top, the formation energy came out at 8.71 eV or less at a charge of +2 and 5.58 eV at 0. A bound isn't a run's energy, but that of the next charge with a weakly bound carrier added. Counted from the valence-band top, the runs put the level (+3/+1) at 0.66 eV and the level (+1/−1) at 1.28 eV.", "O₂ is taken as no richer than at 1000 K and 1 bar, and all else is at 0 K. With the Fermi level less than 1.97 eV below the conduction-band bottom its energy is below zero, so it would form until it had pushed the Fermi level back.", "The size correction reaches 2.0 eV, so the energy at a charge of +4 is less sure. Its structure at a charge of 0 isn't described here, and may differ by bonds that are broken or made. Only the nearest neighbours are listed, so longer bonds may be left out. In such a compound of Ta, HSE06's gap may be too wide as well as too narrow, and the levels' depths err with it. The edges' error also passes into the formation energies of charged states, and of those with a shallow or localised carrier.", "The remaining notes are on the crystal's structure and ground state.", "The crystal lies 58 meV per atom above another structure of this formula, one built by analogy with a form of Ca₂Nb₂O₇, in space group P2_1.", "Another structure of this formula, a measured one (COD 1001177) in space group Fd-3m, lies 42 meV per atom below the crystal."]}, "run_times": {"this_property": ["Our DFT code, r²SCAN single point (11 atoms, 60 k-points): 6 s on 4 vCPUs (AMD EPYC).", "Our DFT code, HSE06 single point with band energies (11 atoms, 30 k-points, bands at 7 k-points): 57 s on 16 vCPUs (AMD EPYC).", "Our DFT code, r²SCAN single point with band energies (11 atoms, 135 k-points, bands at 4 k-points): 7 s on 4 vCPUs (AMD EPYC).", "Our DFT code, r²SCAN DFPT Γ-point phonons, permittivity and Born charges with their ground state (11 atoms, 60 k-points, further k-points of its own for the field's response): 20 s on 16 vCPUs (AMD EPYC).", "pydefect, finite-size charge corrections, 55 runs: 2 to 4 s each on 4 vCPUs, summing to 2.0 min.", "Its runs, timed or not, include those on the perfect crystal, and any on an element, but not those behind its hull of competing phases."]}}